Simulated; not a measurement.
{"formula": "CdSe", "space_group": "P6_3mc", "property": "the cohesive energy", "method": {"name": "diffusion Monte Carlo on cohesion, starting from the crystal as relaxed in r²SCAN+rVV10", "program": "QMCPACK 4.4.0; Quantum ESPRESSO 7.5", "as_run": ["QMCPACK calculated the energy by diffusion Monte Carlo, with the nodes of LDA's orbitals, for the structure that r²SCAN+rVV10 relaxed, and moved no atom."], "by_quantity": ["cohesive energy: diffusion Monte Carlo"], "in_general": "Fixed-node diffusion Monte Carlo on LDA's orbitals with ccECP pseudopotentials, extrapolated from two supercells and two time steps, without vibrations or spin–orbit coupling. In our tests this set-up missed twelve simple crystals' measurements without zero-point energy (Goldzak et al., 2022) by 0.05 eV per atom on average and 0.12 at most. r²SCAN's average was 0.06. This set-up missed some compounds of Ti or later groups' metals by up to 0.8. Quantum ESPRESSO gives the crystal's orbitals and size corrections, and QMCPACK its energy. The free atoms are QMCPACK's on PySCF's orbitals, or PySCF's alone for H, Li, Be, Na and Mg. Our own scripts extrapolate the energies.", "caveats": ["Spin–orbit coupling, which is left out, lowers the free atoms by about 0.06 eV per atom, by measured or calculated levels, so the cohesive energy of CdSe is too high by up to about that much, here and in a functional alike.", "The error is that of the walks' statistics and of the extrapolation from two supercells to an endless crystal, with an allowance for the fixed nodes and the pseudopotentials. That allowance, 0.06 eV per atom, mostly cancels between two forms of one formula. But a run scatters by about 0.02, or about its statistical error where that is larger, and such scatter doesn't cancel."]}, "notes": ["QMCPACK calculated the energy by diffusion Monte Carlo, with the nodes of LDA's orbitals, for the structure that r²SCAN+rVV10 relaxed, and moved no atom.", "The error is that of the walks' statistics and of the extrapolation from two supercells to an endless crystal, with an allowance for the fixed nodes and the pseudopotentials. That allowance, 0.06 eV per atom, mostly cancels between two forms of one formula. But a run scatters by about 0.02, or about its statistical error where that is larger, and such scatter doesn't cancel. The statistical error is a chosen aim, which longer walks would lower."], "values": {"cohesive_energy_by_diffusion_Monte_Carlo_in_eV_per_atom": 2.55, "correction_by_diffusion_Monte_Carlo_to_the_cohesive_energy_in_eV_per_atom": -0.19}, "structure": {"cell": {"a": 4.317, "c": 7.041}, "sites": [["Cd", "2b", "1/3", "2/3", 0], ["Se", "2b", "1/3", "2/3", 0.3759]], "relaxed_in": "r²SCAN+rVV10", "starting_structure": "a measured one from the Crystallography Open Database"}, "notes_on_the_results": {"notes": ["Cohesive energy by diffusion Monte Carlo: 2.55 ± 0.08 eV per atom, from free atoms with the same pseudopotentials, without zero-point motion.", "r²SCAN+rVV10 itself gives 2.74 eV per atom, so the correction by diffusion Monte Carlo is −0.19 ± 0.08.", "The walks were in supercells of 4 and 20 atoms at a time step of 0.025 Ha⁻¹, and in the smaller at 0.05 too. Their cohesive energies were first corrected in LDA, by −0.321 and −0.033 eV per atom for their k-points, and by −1.524 and −0.305 for their size, after Kwee, Zhang and Krakauer (2008). The extrapolation to an endless crystal then changes the larger's by +0.021, and that to no time step by −0.048. The walks' statistics alone give an error of 0.040. Spin–orbit coupling, which is left out, lowers the free atoms by about 0.06 eV per atom, by measured or calculated levels, so the cohesive energy of CdSe is too high by up to about that much, here and in a functional alike."], "on_the_method": {"uncertainty_of_the_calculation": {"cohesive energy": "0.08 eV per atom"}}}, "run_times": {"this_calculation": ["Quantum ESPRESSO, LDA ground states without and with the KZK finite-size correction (4 atoms, 144 k-points, 480 Ry cutoff): 2.6 min on 16 vCPUs (AMD EPYC)."]}}